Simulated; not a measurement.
{"formula": "SrNiAs", "space_group": "P-6m2", "property": "optical response and colour of a metal", "method": {"name": "r²SCAN", "program": "dft", "known_error": "In our tests on 21 metals, its reflectance near 633 nm missed the measured one by 4 percentage points in the median, but by 19 to 28 in copper, TiN and AuAl₂, and in an earlier test by 38 in VN."}, "notes": ["The spectrum is that of independent particles, without local fields or spin–orbit coupling. The free electrons' damping isn't calculated, but taken as 0.1 eV. The transitions between bands are smeared by 0.1 eV, and their lifetimes, which would smooth peaks and dips, are left out.", "A reflectance is a flat surface's at normal incidence, and the colour is that of its mirror reflection in daylight. They and ε are means over polarisations. The film is free-standing and has that mean ε, and the sunlight is AM1.5G. The sphere is far smaller than the wavelength, and a value for a range is a mean over photon energy. The dip is the lowest clear local minimum from 390 to 750 nm, and its place is only rough.", "The lowest plasmon is taken as the first energy at which ε₁ rises through zero with an ε₂ under 2, or under 5 if that zero is sharp. The strongest peak of energy loss can lie far higher. Over 8 eV ε₁ often grazes zero, so the plasmon can be many eV wide, and another zero could have counted. Its energy hasn't been tested against measurement."], "values": {"unscreened_plasma_energy_of_free_electrons_eV": 4.25, "least_unscreened_plasma_energy_over_polarisations_eV": 1.36, "polarisation_of_plasmon_and_onset": "across c", "lowest_plasmon_eV": 13.41, "interband_onset_eV": 0.52, "reflectance_percent": {"450 nm": 24, "550 nm": 48, "633 nm": 45, "650 nm": 49}, "permittivity_at_633_nm": {"ε1": 2.3, "ε2": 6.7}, "dip_in_reflectance": {"wavelength_nm": 610, "reflectance_percent": 43}, "interband_ε2": {"0.5 eV": 0.44, "0.75 eV": 32, "1 eV": 11, "1.25 eV": 9.7, "1.5 eV": 7.3, "2 eV": 7.0, "3 eV": 4.4, "5 eV": 4.6}, "colour_CIELAB": {"L*": 73, "a*": -11, "b*": 23, "C*": 26}, "sunlight_absorbed_by_an_opaque_piece_percent": 50, "daylight_through_a_10_nm_film_percent": 51, "width_of_hyperbolic_range_eV": 0.42, "absorption_of_a_small_sphere_in_water_um2_per_um3": {"400 to 700 nm": 31, "700 to 1350 nm": 5.6}, "mean_interband_ε2_from_800_to_2500_nm": 13}, "structure": {"cell": {"a": 4.056, "c": 4.535}, "sites": [["Sr", "1a", 0, 0, 0], ["Ni", "1d", "1/3", "2/3", 0.5], ["As", "1f", "2/3", "1/3", 0.5]], "relaxed_in": "r²SCAN", "starting_structure": "a calculated one from the Alexandria database"}, "ground_state": {"method": "r²SCAN", "program": "dft", "energy_above_hull_meV_per_atom": 11, "magnetic_order": "none"}, "notes_on_the_results": {"notes": ["The free electrons' plasma energy is 4.25 eV (5.1 across c and 1.4 along c). The plasmon is given for light polarised across c, where the crystal conducts best. That polarisation's ε₁ first rises through zero at 2.74 eV, but with an ε₂ of 2.4 that is too damped to count as a plasmon. With such a loss a zero counts only if its width is under a fifth of its energy, and this one's width is 0.55 eV. The lowest zero that is sharp, or has little loss, is the plasmon at 13.41 eV.", "Up to 8 eV, the mean ε₂ of the transitions between bands has local peaks of 33 at 0.8 eV, 8.0 at 2.2 eV, 7.9 at 4.0 eV and 6.5 at 6.8 eV. For light polarised across c, the ε₂ of the transitions between bands first reaches 1 at 0.52 eV. A clear window, in which it stays under 1 just above the plasmon, is looked for only where the plasmon lies under 5 eV.", "At 633 nm, by axis, ε is −3.2 + 5.7i across c and 13 + 8.7i along c. Depending on the polarisation, it reflects 49% across c and 38% along c, a contrast of 11 points.", "Between 0.5 and 5 eV, a small sphere of it in water absorbs with its most prominent peak at 2.49 eV, where its cross-section for each volume is 54 μm² per μm³ and ε is −2.4 + 3.3i for the polarisation that absorbs most. The sphere's plasmon needs ε₁ near −3.5 and a small ε₂.", "From 1.43 eV to 1.85 eV the crystal is hyperbolic: ε₁ is negative for one polarisation and positive for another, and in both larger in size than ε₂. The loss matters least at 1.68 eV, where ε is −9.3 + 6.9i across c and 14 + 3.5i along c. Its lower end is set by the negative ε₁, and just beyond it ε is −13 + 13i across c. Its upper end is set by the negative ε₁, and just beyond it ε is −5.2 + 5.2i across c. The next widest such range is from 0.88 to 1.17 eV."]}, "run_times": {"this_property": ["r²SCAN single point with independent-particle optics (3 atoms, 1,210 k-points, 52 bands, k·p interpolation between the k-points): 38 s on 4 vCPUs (AMD EPYC)."]}}